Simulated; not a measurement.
{"formula": "Li2Ca", "space_group": "Fd-3m", "property": "surface energy and work function", "of": {"face": "(1 0 0)", "terminations": ["Ca, with 2 Li at 1.10 Å beneath it as cut", "2 Li, with Ca at 1.10 Å beneath it as cut"]}, "method": {"name": "r²SCAN on a slab", "program": "dft", "known_error": "In our r²SCAN tests, work functions were 0.2 eV too low on average and up to 0.7 (37 faces of 16 crystals), and five elements' mean surface energies within 21% of measurement; compounds' are untested."}, "notes": ["The surface stress is rough: in our test on one face of a metal, it went from 0.8 to 1.9 N/m with the mesh and the thickness.", "The cut breaks 25.8 Li–Ca (3.65 Å), 10.3 Li–Li (3.11 Å) and 5.2 Ca–Ca (3.81 Å) bonds per nm², for the two new faces together.", "The slab's two sides differ, so its energy and stress are their means, and any pair of numbers is in the order of the terminations.", "The slab is bare and stoichiometric. A learned potential (PET-OMat) chose its cut and starting positions, from which r²SCAN relaxed it, with its middle held. A reconstruction may have been missed, and no other thickness was tried."], "values": {"mean_surface_energy_J_per_m2": 0.56, "work_function_eV": [2.8, 2.97], "mean_tensile_surface_stress_averaged_over_directions_N_per_m": 0.2, "outer_atoms_move_out_from_slab_middle_A": [{"Ca": -0.14}, {"Li": -0.17}]}, "structure": {"origin_choice": 2, "cell": {"a": 8.808}, "sites": [["Li", "16c", 0, 0, 0], ["Ca", "8b", 0.375, 0.375, 0.375]], "relaxed_in": "r²SCAN", "starting_structure": "a measured one from the Crystallography Open Database", "slab": {"atoms": 24, "thickness_A": 17.6, "surface_cell": {"a": 6.23, "b": 6.23, "gamma": 90.0}}}, "ground_state": {"method": "r²SCAN", "program": "dft", "energy_above_hull_meV_per_atom": 0, "magnetic_order": "none"}, "notes_on_the_results": {"notes": ["Another cut of this face gives 0.55 J/m²."]}, "run_times": {"this_property": ["The learned potential PET-OMat, first guess at the structure, which DFT may not use (6 atoms): 7 s on 4 vCPUs (AMD EPYC).", "The learned potential PET-OMat, screening and relaxations of candidate slabs, 4 runs (at most 112 atoms): from 37 s (1 face) to 86 s (7 faces) on 16 vCPUs, summing to 3.5 min.", "r²SCAN relaxation in a fixed cell, 7 runs (cell with vacuum): from 14 s (18 atoms, 36 k-points, 3 steps) to 53 s (36 atoms, 24 k-points, 4 steps) on 16 vCPUs (AMD EPYC), summing to 4.3 min.", "r²SCAN single point, 9 runs: from 11 s (18 atoms, 81 k-points, cell with vacuum) to 59 s (36 atoms, 54 k-points, cell with vacuum) on 16 vCPUs, summing to 5.0 min.", "r²SCAN single point, 3 runs (6 atoms): from 24 s (1,053 k-points) to 27 s (1,323 k-points) on 4 vCPUs (AMD EPYC), summing to 76 s.", "Together these used 3.5 vCPU-hours.", "These runs were for 7 cuts of its faces together."]}}